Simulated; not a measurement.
{"material": "amorphous SiO₂/largely crystalline HfO₂ with an oxide layer of 50% Dy and 50% Y", "family": "dipole layers between amorphous silica and largely crystalline hafnia", "design": {"dopant": "Dy", "codopant": "Y", "share": 50}, "added_cations_1e14_per_cm2": {"Dy": 3.63, "Y": 3.63}, "method": "Learned potentials made this structure. NEP89 quenched the two films, and PET-MAD relaxed them, and then, with every mass set to 25 u, melted the middle of the stack at 5000 K, held it at 3200 K for 4.5 ps, cooled it to 1400 K in 9 ps and then to 100 K, and relaxed it. r²SCAN in our DFT code at 500 eV (PAW, Γ point, dipole correction) then relaxed it for up to 12 steps, towards 0.12 eV/Å. Atoms tagged 0 stayed where the potentials put them, and those tagged 2 moved as one body. The undoped stacks' and crystalline oxides' values were calculated beforehand in our DFT code, with the same PAW files. A threshold shift is the vacuum step of a blank, which is the same stack with a layer of HfO₂, less this stack's. The learned potential is poor for open 4f shells, so it melted Y in place of Dy, and only the DFT relaxation tells the two apart. There Dy is trivalent, with its 4f electrons held in the core, so their levels are left out of the gap.", "check_against_measurements": "This method missed its check: for six elements, differences between mean shifts were 0.32 V off, where 0.25 was allowed and predicting no change gives 0.44. That supports a large change's direction, and not its size. The other quantities are unchecked. Measured with Dy alone, in other stacks: about −0.25 V from a 1 nm cap, of which an unknown share reached the interface (Van Elshocht et al., Journal of Vacuum Science and Technology B 27, 209, 2009). Measured with Y alone, in other stacks: −0.14 V for 0.1 nm of its oxide, and −0.22 V for 0.7 nm (Zheng et al., IEEE Transactions on Electron Devices, 2022).", "limits": "There is no silicon channel, gate metal or fixed charge, and the layer was put at the interface by hand. The potentials have no explicit long-range electrostatics. PET-MAD's energies favour large dipoles more than r²SCAN's do, so it probably exaggerates differences between layers. The slab's free faces can set its gap. The melt's height is fixed by an assumed volume for each oxide, which the added thickness mostly repeats.", "note": "This is one small glass. Its step scatters from glass to glass by 0.6 to 1.2 V, depending on the layer, so only the mean of many is a prediction. A state's shares are as our DFT code divides it among the atoms, and another division would give other shares.", "caution": "Some of these results are doubtful; see the notes after them.", "zero_of_the_shifts": "The blank only adds HfO₂ to HfO₂, which should shift nothing, yet its vacuum step lies 0.26 ± 0.05 V from that of the stack with no layer, for an unknown cause. So the zero of these shifts is unsure by about that much, and those from the blank were mostly more negative than the measured ones.", "threshold_shift_of_all_cells_V": {"mean": -0.301, "standard_error": 0.07, "cells": 128, "mean_from_the_stack_with_no_layer": -0.036}, "r2SCAN": {"vacuum_step_hafnia_less_silica_eV": -0.941, "slab_gap_eV": 4.433, "highest_filled_state_shares": {"O": 0.94, "Si": 0.01, "Hf": 0.01, "Dy": 0.01, "Y": 0.03}, "lowest_empty_state_shares": {"O": 0.41, "Si": 0.0, "Hf": 0.58, "Dy": 0.01, "Y": 0.0}, "threshold_shift_V": -0.487, "largest_force_left_eV_per_angstrom": 0.78, "dopants": {"Dy": {"effective_coordination_number": 5.56, "oxygen_bond_angstrom": 2.257, "share_of_its_oxygens_on_Si": 0.68, "share_of_its_oxygens_on_Hf": 0.27}, "Y": {"effective_coordination_number": 4.97, "oxygen_bond_angstrom": 2.246, "share_of_its_oxygens_on_Si": 0.58, "share_of_its_oxygens_on_Hf": 0.47}}, "Si_O_Si_bridges": 40, "oxygens_on_one_Si": 16, "O_O_bonds": 0}, "structure_from_the_learned_potentials": {"cell_angstrom": [10.5, 10.5, 29.0], "elements": "O Si Si Si O O O Si O O O Si Si O Si O Si Si Si O Si O O Si O O O Si Si O O O O O Si O O Si O O Si O O O O Si O O Si O O O O Si O Si O O O Si Si O O Si O O O O O O O O O O O O O O O Hf O O O Hf O O O Hf O O Hf O Hf O O O O Hf O O O Hf O O Hf O O Hf Hf Hf O O O Hf O Hf O O O O O Hf Hf Hf Hf O O O Hf Hf O O Hf O O O Hf Hf Hf O Hf O O O Dy Dy O O Dy O Y O Dy O Y O O Y O O O O O Y", "tags": "00111100000110111001000110100110001110100111110011010100111110001101111012212111111212121221211121122221122121122121221212122111122212221121222111111111111111111111", "positions_angstrom": [[3.377, 3.662, 5.81], [4.443, 4.417, 6.794], [7.386, 6.896, 8.727], [6.174, 9.71, 15.078], [5.786, 9.92, 13.504], [10.247, 5.524, 11.389], [4.053, 10.207, 8.259], [3.452, 9.07, 7.256], [10.32, 10.194, 5.624], [0.429, 7.787, 6.907], [9.6, 4.135, 7.122], [4.745, 9.228, 12.419], [4.911, 0.185, 9.589], [0.727, 4.237, 5.167], [10.418, 1.273, 15.683], [1.719, 0.665, 12.296], [0.932, 6.637, 11.225], [1.226, 7.245, 8.256], [0.24, 4.218, 8.24], [4.599, 3.314, 15.54], [5.361, 7.169, 6.739], [0.87, 9.965, 8.079], [9.397, 2.346, 5.133], [7.103, 7.629, 11.608], [0.85, 1.298, 9.871], [4.699, 8.564, 6.352], [0.258, 2.867, 11.994], [9.644, 3.925, 5.535], [10.428, 0.563, 8.754], [6.765, 6.588, 18.183], [9.089, 0.085, 9.495], [4.219, 6.012, 6.672], [7.773, 5.666, 7.766], [6.551, 6.678, 5.747], [1.347, 1.853, 11.336], [6.559, 3.764, 9.615], [10.089, 3.713, 9.6], [0.819, 9.331, 6.579], [6.141, 0.652, 15.846], [2.749, 7.837, 8.094], [1.814, 3.294, 6.013], [8.263, 8.264, 8.691], [0.788, 7.667, 12.411], [3.191, 9.322, 17.919], [0.375, 2.756, 15.156], [3.136, 4.355, 11.721], [6.019, 4.172, 6.402], [0.948, 5.666, 8.352], [7.901, 9.547, 9.655], [6.463, 10.21, 9.34], [9.992, 1.498, 7.501], [7.516, 6.652, 12.792], [1.41, 1.772, 5.603], [5.034, 3.389, 9.53], [2.364, 9.515, 6.128], [7.235, 5.285, 6.257], [3.572, 4.432, 13.324], [4.766, 1.79, 9.643], [0.855, 7.548, 9.837], [9.867, 3.952, 11.2], [4.752, 4.561, 14.482], [4.112, 3.984, 8.319], [5.928, 7.349, 8.267], [10.37, 1.303, 5.919], [5.524, 7.92, 11.794], [8.443, 3.669, 11.81], [1.483, 3.366, 7.611], [7.903, 8.963, 11.19], [4.459, 10.128, 11.067], [7.266, 6.543, 10.327], [4.559, 4.289, 10.911], [8.346, 4.826, 5.14], [1.533, 9.147, 19.855], [3.342, 5.298, 22.049], [10.341, 0.046, 22.046], [8.429, 1.451, 20.197], [6.84, 7.825, 21.859], [8.469, 3.957, 19.816], [5.041, 4.012, 20.14], [3.308, 8.084, 19.675], [5.061, 6.706, 20.184], [1.871, 1.312, 20.163], [5.082, 9.175, 19.573], [10.342, 3.824, 23.435], [10.23, 9.432, 17.963], [8.59, 2.53, 23.806], [8.198, 4.669, 16.331], [1.591, 1.16, 22.329], [3.493, 1.414, 18.011], [5.09, 7.782, 23.815], [3.342, 3.822, 23.432], [10.385, 1.34, 18.668], [5.093, 1.159, 22.329], [10.316, 4.176, 18.047], [1.572, 6.648, 20.1], [6.756, 1.431, 18.182], [3.34, 2.571, 21.846], [8.586, 0.267, 18.511], [5.072, 1.451, 20.21], [1.595, 4.97, 23.866], [3.341, 0.044, 22.043], [8.591, 6.416, 22.346], [1.59, 2.53, 23.8], [7.036, 9.408, 18.034], [1.559, 5.339, 18.458], [8.592, 10.226, 23.863], [10.342, 5.3, 22.054], [6.883, 8.078, 19.656], [10.34, 9.079, 23.442], [1.623, 0.175, 18.449], [3.377, 6.67, 18.141], [5.091, 2.528, 23.801], [10.334, 2.575, 21.848], [8.482, 5.338, 18.359], [5.092, 4.969, 23.865], [10.284, 8.032, 19.658], [10.332, 7.826, 21.86], [8.589, 7.783, 23.821], [8.621, 9.224, 19.953], [6.84, 2.573, 21.846], [6.517, 4.011, 18.089], [8.591, 1.163, 22.332], [6.69, 2.723, 19.78], [5.094, 6.411, 22.343], [6.843, 3.822, 23.434], [10.233, 6.676, 18.072], [7.455, 8.713, 15.201], [3.384, 4.084, 18.182], [5.152, 10.318, 17.811], [3.341, 9.078, 23.438], [6.843, 5.298, 22.051], [1.592, 10.225, 23.86], [10.261, 2.921, 19.78], [5.09, 10.225, 23.861], [1.589, 7.783, 23.813], [8.593, 4.971, 23.867], [5.038, 5.35, 18.657], [3.416, 2.663, 19.757], [6.842, 9.077, 23.441], [1.567, 3.881, 19.895], [1.592, 6.412, 22.343], [6.842, 0.045, 22.046], [3.339, 7.823, 21.858], [8.57, 6.669, 20.104], [7.244, 6.431, 14.928], [1.421, 9.391, 13.389], [4.756, 6.002, 15.278], [1.418, 8.295, 15.42], [2.621, 2.898, 16.352], [8.961, 1.354, 16.508], [10.298, 4.827, 15.597], [2.304, 5.68, 11.321], [6.722, 4.687, 11.616], [9.368, 6.679, 15.079], [3.304, 7.63, 15.991], [4.996, 9.055, 16.082], [1.33, 0.972, 16.546], [9.832, 8.593, 15.89], [1.792, 5.058, 16.401], [6.265, 4.433, 13.897], [10.281, 10.479, 14.712], [2.566, 2.944, 11.197], [3.509, 8.781, 13.328], [6.94, 2.668, 16.287]]}, "structure_after_r2SCAN": {"cell_angstrom": [10.5, 10.5, 29.0], "elements": "O Si Si Si O O O Si O O O Si Si O Si O Si Si Si O Si O O Si O O O Si Si O O O O O Si O O Si O O Si O O O O Si O O Si O O O O Si O Si O O O Si Si O O Si O O O O O O O O O O O O O O O Hf O O O Hf O O O Hf O O Hf O Hf O O O O Hf O O O Hf O O Hf O O Hf Hf Hf O O O Hf O Hf O O O O O Hf Hf Hf Hf O O O Hf Hf O O Hf O O O Hf Hf Hf O Hf O O O Dy Dy O O Dy O Y O Dy O Y O O Y O O O O O Y", "tags": "00111100000110111001000110100110001110100111110011010100111110001101111012212111111212121221211121122221122121122121221212122111122212221121222111111111111111111111", "positions_angstrom": [[3.377, 3.662, 5.81], [4.443, 4.417, 6.794], [7.398, 6.913, 8.703], [5.904, 9.582, 14.752], [5.688, 9.739, 13.13], [10.641, 5.445, 11.622], [4.053, 10.207, 8.259], [3.452, 9.07, 7.256], [10.32, 10.194, 5.624], [0.429, 7.787, 6.907], [9.6, 4.135, 7.122], [4.579, 9.08, 12.13], [4.871, 0.205, 9.567], [0.727, 4.237, 5.167], [10.011, 1.202, 14.893], [2.191, 1.066, 12.203], [1.008, 6.797, 11.182], [1.226, 7.245, 8.256], [0.24, 4.218, 8.24], [4.206, 3.051, 15.053], [5.361, 7.169, 6.739], [0.87, 9.965, 8.079], [9.397, 2.346, 5.133], [6.906, 7.6, 11.486], [0.933, 1.298, 9.799], [4.699, 8.564, 6.352], [0.107, 2.652, 11.836], [9.644, 3.925, 5.535], [10.428, 0.563, 8.754], [6.534, 6.55, 17.307], [9.116, 0.079, 9.554], [4.219, 6.012, 6.672], [7.773, 5.666, 7.766], [6.551, 6.678, 5.747], [1.453, 2.002, 11.17], [6.59, 3.635, 9.644], [9.959, 3.871, 9.614], [0.819, 9.331, 6.579], [5.563, 0.524, 15.425], [2.749, 7.837, 8.094], [1.814, 3.294, 6.013], [8.227, 8.312, 8.666], [0.696, 7.874, 12.278], [2.929, 9.327, 17.306], [-0.077, 2.717, 14.556], [3.079, 4.62, 11.453], [6.019, 4.172, 6.402], [0.948, 5.666, 8.352], [7.881, 9.57, 9.679], [6.454, 10.292, 9.406], [9.992, 1.498, 7.501], [7.018, 6.642, 12.735], [1.41, 1.772, 5.603], [5.039, 3.37, 9.511], [2.364, 9.515, 6.128], [7.235, 5.285, 6.257], [3.304, 4.56, 13.083], [4.682, 1.802, 9.663], [0.711, 7.592, 9.767], [9.942, 4.004, 11.238], [4.489, 4.362, 14.196], [4.112, 3.984, 8.319], [5.928, 7.349, 8.267], [10.37, 1.303, 5.919], [5.338, 7.888, 11.306], [8.643, 4.087, 12.211], [1.483, 3.366, 7.611], [7.811, 8.901, 11.177], [4.226, 10.115, 10.927], [7.321, 6.497, 10.285], [4.562, 4.311, 10.842], [8.346, 4.826, 5.14], [1.155, 9.015, 19.088], [2.968, 5.095, 21.268], [9.967, -0.156, 21.265], [8.129, 1.264, 19.468], [6.467, 7.622, 21.078], [8.142, 3.773, 19.111], [4.653, 3.816, 19.25], [2.925, 7.945, 18.943], [4.738, 6.477, 19.34], [1.376, 1.201, 19.41], [4.704, 8.985, 19.046], [9.968, 3.621, 22.654], [9.861, 9.293, 17.229], [8.216, 2.327, 23.025], [7.996, 4.58, 15.601], [1.217, 0.958, 21.548], [2.917, 1.397, 17.282], [4.717, 7.58, 23.033], [2.968, 3.62, 22.65], [10.001, 1.249, 17.778], [4.719, 0.957, 21.548], [9.99, 4.016, 17.414], [1.228, 6.498, 19.37], [6.58, 1.435, 17.462], [2.966, 2.369, 21.064], [8.238, 0.109, 17.797], [4.701, 1.2, 19.268], [1.221, 4.768, 23.084], [2.967, -0.158, 21.262], [8.217, 6.213, 21.565], [1.217, 2.327, 23.018], [6.56, 9.41, 17.502], [1.15, 5.245, 17.668], [8.218, 10.024, 23.082], [9.968, 5.097, 21.272], [6.517, 7.902, 18.916], [9.966, 8.877, 22.66], [1.215, 0.042, 17.665], [2.954, 6.61, 17.372], [4.718, 2.326, 23.02], [9.96, 2.372, 21.067], [8.243, 5.158, 17.637], [4.718, 4.766, 23.083], [9.93, 7.882, 18.928], [9.958, 7.624, 21.079], [8.215, 7.581, 23.04], [8.27, 9.042, 19.218], [6.466, 2.37, 21.065], [6.251, 3.972, 17.326], [8.217, 0.96, 21.55], [6.377, 2.664, 19.018], [4.72, 6.209, 21.561], [6.469, 3.619, 22.653], [9.916, 6.522, 17.419], [7.316, 8.802, 14.909], [2.948, 4.029, 17.376], [4.747, 10.371, 17.472], [2.968, 8.876, 22.657], [6.47, 5.096, 21.27], [1.219, 10.022, 23.079], [9.968, 2.724, 19.029], [4.716, 10.022, 23.08], [1.215, 7.581, 23.032], [8.219, 4.768, 23.086], [4.656, 5.224, 17.732], [2.975, 2.599, 18.966], [6.468, 8.875, 22.659], [1.244, 3.771, 19.167], [1.218, 6.21, 21.562], [6.468, -0.158, 21.265], [2.965, 7.62, 21.076], [8.185, 6.481, 19.369], [6.885, 6.531, 14.944], [1.432, 9.699, 13.07], [4.554, 5.687, 15.139], [1.239, 8.536, 14.966], [2.1, 2.794, 15.595], [8.544, 1.103, 15.65], [9.892, 4.837, 14.401], [2.52, 6.093, 11.064], [6.731, 4.648, 11.569], [9.015, 6.748, 14.642], [3.03, 7.531, 15.239], [4.832, 8.646, 15.559], [0.923, 0.791, 15.701], [9.571, 8.705, 15.09], [1.286, 4.999, 15.566], [5.99, 4.142, 13.616], [9.967, 10.535, 13.754], [2.239, 3.413, 10.776], [3.364, 8.598, 13.042], [6.647, 2.545, 15.557]]}, "notes_on_the_results": {"known_limit": "Where our DFT code holds a lanthanide's 4f shell in the core, it uses pslibrary's PAW files with an added f projector. That projector was set by agreement with VASP, so a repeat in VASP isn't wholly independent. "}, "run_times": ["melt and quench of 2 cells with the learned potential PET-MAD, 64 runs (164 atoms): 2,441 to 5,552 s each on 4 vCPUs (AMD EPYC, Intel Xeon).", "r²SCAN relaxation in our DFT code, 128 runs (164 atoms): 108 to 2,228 s each on 16 vCPUs (AMD EPYC, Intel Xeon).", "HSE06 single point in our DFT code, 4 runs (164 atoms): 458 to 1,429 s each on 16 vCPUs (AMD EPYC, Intel Xeon)."]}